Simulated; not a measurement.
{"fragment": "SiI", "formula": "SiI", "covered_by": "O*, 15 in the cell, or 13.0 a nm²", "face": "NiSi(111)", "about": "Part of a network of reactions for the thermal atomic layer deposition of NiSi on itself. The slab was cut from the crystal at rev-vdW-DF2's lattice (a = 5.156, b = 3.364, c = 5.600 Å), and is 8.2 Å thick, with its lowest 57% of atoms held and Ni and Si outermost. In rev-vdW-DF2 it had the lowest surface energy, by only 1 to 3%, of 39 endings of 9 low-index faces that aren't polar, each in its smallest cell, at chemical potentials midway between those of the film's equilibria with its two neighbouring solids. In rev-vdW-DF2's tests of this slab with Cl, CO and an adatom, a finer k-mesh than the energies' moved an energy of adsorption by up to 0.01 eV (0.8%), a wider cell (where the site was the same) by 0.009 eV (0.7%), and more held layers by 0.03 eV (2.3%), where the percentages are of those energies' mean size.", "method": "Plane-wave PAW DFT in our DFT code. rev-vdW-DF2 made the structures and vibrations, from starts that learned potentials proposed, and r²SCAN+rVV10, optB88-vdW and RPBE are single points on those structures. optB88-vdW is close kin to rev-vdW-DF2, so their agreement shows little. RPBE has no dispersion, so it binds large fragments too weakly, to the slab and to each other. A star marks what is adsorbed. Energies are electronic, with no zero-point energy unless they say so. PET-MAD ran with D3 dispersion. The slab is Ni42Si48, with its lowest 51 atoms held, in a cell of 1.16 nm² by 25 Å, with a dipole correction. Its k-mesh is 2×2 shifted for structures and 3×3 shifted for energies, which are extrapolated from a Gaussian smearing of 0.2 eV. Each energy had a search for lower electronic states. rev-vdW-DF2's also tested for a magnet, and the other methods have spin only where it found one. In a bond or a structure the slab's atoms are marked (s) and the layer's (l), and z is from the slab's highest atom under the layer alone. Atoms count as bonded within 1.22 times the sum of their covalent radii plus 0.1 Å, and hollows of different stacking aren't told apart. Wavenumbers are with the slab held still, so by the reduced mass the stretch of a bond to one of its atoms is too low, by up to about half where that atom is much the lighter. The layer is held still too, so the stretch of a heavy atom's bond to one of its light atoms can be several times too low. The layer's copies are spectators, and whatever the equation names is added to them. Every structure has that same count, which stay whole on the slab but are arranged anew, and its energy is taken against the layer alone, as its own search arranged it, which needn't be the lowest way. What is added can squeeze the spectators into the rest of a small cell, which can cost more than on a wide face at this coverage. Only a metal atom that is added, bare or in a complex, may bond to spectators, and not if one of its ligands is their like. Any other bond to one counts as another species, and so as another step. Whether such a layer would form, or last at a process's temperature, isn't tested here.", "the_layer_alone_in_rev-vdW-DF2": {"copies_by_their_bonds": {"O to 2 Si": 9, "O to 1 Ni and 2 Si": 3, "O to 2 Ni and 1 Si": 2, "O to 3 Si": 1}, "copies_under_a_slab_atom": 1, "it_rebuilds_the_face": "It moves atoms of the slab by up to about 1.6 Å."}, "known_errors": ["Against 9 binding energies of H, O and small molecules on Ru, Rh and Ir, derived from measurements, the mean absolute error was 0.33 eV (29% of the mean size) in rev-vdW-DF2, 0.49 (43%) in r²SCAN+rVV10, 0.33 (29%) in optB88-vdW and 0.29 (25%) in RPBE. In rev-vdW-DF2, all of them were too strong. RPBE's error is mostly that of NH₃ and two alkanes, which it binds too weakly or not at all. In rev-vdW-DF2, 7 differences between them of over 0.2 eV (0.61 on average) were 25% off, and 100% had the right sign. So rev-vdW-DF2 missed our pass mark (0.2 eV and 25%, with differences under 50% off and 85% right in sign). Trends between faces are barely tested. No measured case had a halogen, a precursor or a large ligand, or was on Mo or a compound.", "That check is of clean faces. Among spectators only two values were checked, water's binding among O on Ru and CO's barrier to burning among O on Rh (with 0.44 of a layer, against the measured 0.5), and the mean absolute error was 0.18 eV (20% of the mean size) in rev-vdW-DF2, 0.33 (37%) in r²SCAN+rVV10, 0.18 (21%) in optB88-vdW and 0.27 (30%) in RPBE. These are too few for a pass.", "A lower arrangement may exist. A fragment that is no step's reactant has seldom had such a start.", "Of 161 random states and tops on covered faces, a search twice as long from another seed found one lower by over 0.1 eV for 29 (18%), by 1.12 eV at most, and only a higher one for 25. It found one for 1 of the 2 that had none.", "In 14 random cases with no spin in the narrower cells, VASP's r²SCAN+rVV10 gave the saddles' heights over their two ends within 0.008 eV of this program's on average (1.0% of their mean size), and 0.04 eV at worst."], "search": "The learned potential PET-MAD relaxed 118 starts, and then 64 changes to the lowest. Some were set aside, as it bonded to a spectator (47 starts); one of the slab's atoms left its site (31 starts); it broke up (4 starts); two spectators came within bonding distance (2 starts). Another learned potential relaxed the lowest again. DFT relaxed 3 of the proposed structures.", "reaction": "SiH4(g) + HI(g) → SiI* + 2.5 H2(g)", "its_energy_eV": {"clean": {"rev-vdW-DF2": -2.0, "r²SCAN+rVV10": -2.19, "optB88-vdW": -1.89, "RPBE": -1.47}}, "in_rev-vdW-DF2": {"bonded": "Si to 2 Ni and 2 Si", "bonded_on_the_clean_face": "Si to 2 Ni and 3 Si", "bonds_to_the_slab_Å": {"Si1–Si(s)": [2.32, 2.42], "Si1–Ni(s)": [2.33, 2.36]}, "own_bonds_Å": {"Si1–I2": 2.44}, "bader_charge_e": 0.46, "bader_charges_e": {"Si1": 0.85, "I2": -0.39}, "work_function_eV": {"the_layer_alone": 5.75, "with_it": 5.75}, "wavenumbers_cm-1": "31 46 96 224 393 407", "to_the_nearest_spectators_Å": ["Si1–O(l) 2.75", "Si1–O(l) 3.17", "Si1–O(l) 3.23"], "structure_Å": "Si1 0.00 0.00 0.27; I2 1.03 0.07 2.48; Si(s) 1.14 -0.79 -1.71; Ni(s) 0.82 1.36 -1.48; Ni(s) -0.30 -2.10 -0.71; Si(s) -2.20 0.71 0.47; O(l) -1.82 -2.06 0.45; O(l) -2.12 2.34 0.60; O(l) -2.94 0.26 -1.05"}, "doubts": ["Some of these results are doubtful; see the notes after them."], "notes_on_the_results": {"doubts": ["SiI*, with the layer, moves an atom of the slab by about 1.93 Å, so it doesn't simply lie on the face as that was cut.", "In rev-vdW-DF2 1 of 3 starts of SiI* didn't stay as they were. The lowest of those moved an atom of the surface by 2.3 Å, 0.48 eV below the given state, which may be short-lived."]}, "run_times": ["a search for a fragment's layers with the learned potential PET-MAD (111 atoms): 2,216 s on 16 vCPUs (AMD EPYC).", "anneals by molecular dynamics, and relaxations with a learned potential, and not DFT (105 atoms): 117 s on one shared H100.", "relaxations with a learned potential, and not DFT, 2 runs (105 to 107 atoms): 2 s each on one shared H100.", "rev-vdW-DF2 relaxation of a slab in our DFT code, 6 runs (105 to 107 atoms): 101 to 814 s each on 16 vCPUs (AMD EPYC, Intel Xeon).", "rev-vdW-DF2 single point on a slab in our DFT code, with a search for lower electronic states, 6 runs (105 to 107 atoms): 30 to 595 s each on 16 vCPUs (AMD EPYC).", "a search for a fragment's poses with the learned potential PET-MAD (92 atoms): 190 s on 16 vCPUs (AMD EPYC).", "a search for a fragment's poses among spectators with the learned potential PET-MAD (107 atoms): 1,446 s on 16 vCPUs (Intel Xeon).", "r²SCAN+rVV10 single point on a slab in our DFT code, with a search for lower electronic states, 3 runs (105 to 107 atoms): 152 to 257 s each on 16 vCPUs (AMD EPYC, Intel Xeon).", "optB88-vdW single point on a slab in our DFT code, with a search for lower electronic states, 3 runs (105 to 107 atoms): 51 to 199 s each on 16 vCPUs (AMD EPYC, Intel Xeon).", "RPBE single point on a slab in our DFT code, with a search for lower electronic states, 3 runs (105 to 107 atoms): 43 to 64 s each on 16 vCPUs (AMD EPYC, Intel Xeon).", "rev-vdW-DF2 force constants of an adsorbate by finite differences in our DFT code (107 atoms): 227 s on 16 vCPUs (AMD EPYC)."]}